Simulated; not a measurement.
{"property": "migration barrier of a dopant or an impurity", "host": "YOF", "host_structure": "rhombohedral", "guest": "S", "defect": "interstitial S", "charge": 2, "unpaired_electrons": 0, "choice_of_charge": "A rough first look in r²SCAN tried the charges +2, 0 and −2. This one was taken as the lowest of those over part of the gap. It needn't be the stable one at a given Fermi level.", "definition": "The highest point of the lowest path that was found on which the guest can travel without end in at least one direction, counted from the defect's lowest form (a form is a relaxed local minimum), at a fixed charge and spin. As for diffusion in equilibrium, the path needn't pass through that form, though a guest that starts there has to get out of it first. The guest may take a host atom's site while that atom stays beside it (within 3.3 Å for the lowest form, unless the path has a lower one, and about 4.7 Å on the way, or 0.3 Å more in the larger cell). It leaves out the energy to form the defect, and any trapping at others.", "method": "Plane-wave PAW DFT in our DFT code, on the host's r²SCAN lattice, with the supercell fixed and all atoms free. Forms were relaxed from many starts and joined by climbing-image elastic bands, in r²SCAN at 420 eV, in 96 sites with one mean-value k-point. The search then went on from its low forms and hops in 288 sites with the Γ point. In all it took 174 relaxations and 138 bands in r²SCAN. r²SCAN's barrier is from single points on the deciding structures, at 520 eV with one mean-value k-point. HSE06's adds to each of those the change from r²SCAN to HSE06 in the 96-site cell, where both relaxed the forms and the bands. HSE06 had no search of its own. The barrier has no spin polarisation. Single points at 420 eV, with the searches' k-points, then tested the lowest form and the highest saddle against r²SCAN's triplet and, if that lay under 2.5 eV above, against a start with opposite spins. Warnings about magnetism can come from those. A charged cell has a uniform background, and no correction, which would nearly cancel in a barrier. There is no zero-point, thermal, spin–orbit or added dispersion term.", "known_errors": "Against measured barriers of interstitials, r²SCAN missed 13 in covalent semiconductors, mostly silicon, by 0.11 eV on average (at worst 0.75 too low); 5 of H, Li and He in TiO₂, SnO₂ and In₂O₃ by 0.42 eV on average (at worst 1.15 too low); and 10 loosely measured ones, most in nitrides, by 0.43 eV on average (at worst 1.15 too low). HSE06 did about as well. None was of a halogen or in HfO₂, ZrO₂ or Al₂O₃, and a measured barrier can include trapping or be along a harder direction. The search can miss a lower form or path. A second one, with other random starts and twice the effort, moved 3 of 97 barriers by over 0.1 eV. VASP, on the same structures, came within 0.02 eV of 18 r²SCAN barriers of closed-shell defects in hosts with a gap, on average, and 0.11 at worst.", "doubts": ["Some of these results are doubtful; see the notes after them."], "migration_barrier_eV": {"r2SCAN": 1.6, "HSE06": 1.55}, "r2SCAN_barrier_is_for_travel": "within the (0 0 1) plane", "directions": {"about": "These are r²SCAN's as relaxed, and those by extent count from form A. Directions and planes are in the conventional cell, and stand for their equivalents, which together may span more dimensions than one path does. All but the lowest had a lighter search, and so are upper bounds.", "r2SCAN_barriers_by_extent_of_travel_eV": {"within the (0 0 1) plane": 1.6, "in all three dimensions": 3.21}}, "path": {"about": "Structures and energies here are r²SCAN's as relaxed, before the final single points, and energies count from form A. A letter stands for all of a form's copies by symmetry, and a hop may be taken either way. Up to five of the lowest forms are listed, with those on the path. Other atoms than those named may lie well off their sites.", "forms": {"A": {"r2SCAN_energy_eV": 0.0, "is": "S between the sites. Nearest to the guest are 2 O at 1.62 Å."}, "B": {"r2SCAN_energy_eV": 0.02, "is": "S between the sites. Nearest to the guest are 2 O at 1.62 Å."}, "C": {"r2SCAN_energy_eV": 0.42, "is": "S between the sites. Nearest to the guest are 2 O at 1.65 Å."}, "D": {"r2SCAN_energy_eV": 1.51, "is": "S between the sites, with a displaced F atom 2.4 Å from it. Nearest to the guest are 2 O at 1.61 to 1.62 Å."}, "E": {"r2SCAN_energy_eV": 1.68, "is": "S on a site of F, with a displaced F atom 2.8 Å from it. Nearest to the guest are 2 O at 1.61 Å."}}, "hops": [{"hop": 1, "between": ["B", "A"], "largest_moves": "S by 1.1 Å", "r2SCAN_energies_along_it_eV": [0.02, 0.04, 0.41, 0.03, 0.0]}, {"hop": 2, "between": ["B", "B"], "largest_moves": "S by 1.7 Å", "r2SCAN_energies_along_it_eV": [0.02, 0.25, 1.6, 0.26, 0.02], "is_the_highest": true}, {"hop": 3, "between": ["B", "A"], "largest_moves": "S by 0.4 Å", "r2SCAN_energies_along_it_eV": [0.02, 0.03, 0.04, 0.02, 0.0]}], "a_sequence_of_hops_that_repeats": [1, 2, 3], "at_the_highest_saddle": "Nearest to the guest are 2 O at 1.59 to 1.60 Å."}, "r2SCAN_as_relaxed_by_sites_in_the_supercell_eV": {"96": 1.64, "288": 1.6, "96, for the larger cell's form and saddle": 1.64}, "structures": {"about": "The cells are the host's r²SCAN ones. The atoms are those within 4.5 Å of the guest, in Å from it, as r²SCAN relaxed them. The saddle needn't lie beside the lowest form.", "space_group": "R-3m (166)", "conventional_cell_ang": [[3.796, 0.0, 0.0], [-1.898, 3.288, 0.0], [0.0, 0.0, 18.905]], "supercell_ang": [[15.185, 0.0, 0.0], [7.593, 13.151, 0.0], [0.0, 0.0, 18.905]], "lowest_form": ["S 0.00 0.00 0.00", "O -1.39 -0.38 0.74", "O 0.36 -1.39 -0.74", "Y 0.62 -1.71 1.76", "Y -1.80 -0.32 -1.76", "O 2.44 -0.58 0.89", "O -1.72 1.82 -0.89", "F 0.27 0.61 -2.61", "F 0.40 0.54 2.61", "O 2.25 1.66 -0.87", "O 0.32 2.78 0.87", "Y 2.52 -0.46 -1.48", "Y -1.66 1.95 1.48", "Y 2.27 1.68 1.43", "Y 0.32 2.80 -1.43", "F -1.45 -2.55 -2.42", "F -1.48 -2.53 2.42", "O 0.42 -3.71 0.87", "O -3.43 -1.49 -0.87", "Y 0.38 -3.82 -1.42", "Y -3.49 -1.58 1.42", "F -3.32 0.59 2.35", "F 2.17 -2.58 -2.35", "F -1.63 -0.44 -3.95", "F 0.43 -1.63 3.95", "F 2.38 -2.73 2.57", "F -3.56 0.70 -2.57", "F -1.54 1.78 3.81", "F 2.31 -0.45 -3.81"], "highest_saddle": ["S 0.00 0.00 0.00", "O 0.00 -1.58 0.19", "O 0.00 0.63 -1.47", "Y 0.00 1.56 1.82", "Y 0.00 -1.61 -2.19", "F -1.67 -0.07 2.26", "F 1.67 -0.07 2.26", "O -1.75 2.21 0.62", "O 1.75 2.21 0.62", "Y -1.99 -2.38 1.11", "Y 1.99 -2.38 1.11", "O -1.90 -2.39 -1.29", "O 1.90 -2.39 -1.29", "Y -1.96 2.14 -1.74", "Y 1.96 2.14 -1.74", "F 1.90 -0.21 -2.87", "F -1.90 -0.21 -2.87", "F 0.00 -3.29 2.09", "O -3.74 -1.19 0.56", "O 3.74 -1.19 0.56", "F 0.00 3.05 -2.62", "O -3.73 1.00 -1.13", "O 3.73 1.00 -1.13", "Y -3.75 1.01 1.13", "Y 3.75 1.01 1.13", "F 0.00 1.12 3.89", "F 0.00 3.60 2.40", "Y -3.78 -1.21 -1.76", "Y 3.78 -1.21 -1.76"]}, "notes_on_the_results": {"doubts": ["In r²SCAN a form with the displaced host atom further from the guest, or the host further rearranged, lies up to 0.6 eV below the lowest compact form. It isn't the zero here, so the barrier may be too low by that much, or the defect may break up before it travels.", "In r²SCAN the search met a form with two or more host atoms on other elements' sites, 2.3 eV under the path's top. It doesn't follow such forms, and a path through them could be lower."]}, "warnings_in_any_run_including_those_set_aside": {"cutoff_below_recommended": "The cutoff of 420 eV is below the recommended 500 eV.", "changed_spin": "The magnetic moment of an atom or the cell changed by 0.1 Bohr magnetons between two SCF runs.", "changed_orbitals": "An atom's p, d or f electrons moved to other orbitals or atoms between two SCF runs.", "neb_end_point": "The last end point is at least 0.051 eV higher than another geometry on the same side of the energy maximum, so the barrier from this end point is underestimated.", "lost_moment": "An atom or the cell lost its initial magnetic moment."}, "run_times": ["a first look at one charge, with several r²SCAN relaxations side by side, in our DFT code (97 atoms): 382 s on 16 vCPUs (AMD EPYC).", "a stretch of the search, which is many r²SCAN relaxations and elastic bands, in our DFT code, 5 runs (97 to 289 atoms): 1,628 to 6,664 s each on 16 vCPUs (AMD EPYC).", "r²SCAN single point, in our DFT code, 2 runs (97 atoms): 22 to 23 s each on 16 vCPUs (AMD EPYC).", "r²SCAN single point, at the higher cutoff and on the finer mesh, in our DFT code, 3 runs (289 atoms): 97 to 126 s each on 16 vCPUs (AMD EPYC).", "relaxations in r²SCAN and then in HSE06, in our DFT code, 2 runs (97 atoms): 111 to 140 s each on 16 vCPUs (AMD EPYC).", "elastic bands in r²SCAN and then in HSE06, with their ends' relaxations, in our DFT code (97 atoms): 447 s on 16 vCPUs (AMD EPYC).", "HSE06 single point, in our DFT code (97 atoms): 72 s on 16 vCPUs (AMD EPYC).", "r²SCAN single points that test a closed shell against spin-polarised states, in our DFT code (289 atoms): 355 s on 16 vCPUs (AMD EPYC).", "r²SCAN and HSE06 single points that test a closed shell against spin-polarised states, in our DFT code, 2 runs (97 atoms): 212 to 218 s each on 16 vCPUs (AMD EPYC)."]}